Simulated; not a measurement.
{"formula": "Fe3Co", "space_group": "Fm-3m", "property": "thermal expansion", "method": {"name": "the quasi-harmonic approximation to first order (Grüneisen's relation), by finite displacements in r²SCAN", "program": "The DFT code for the forces and stresses, with our own scripts for the phonons and their sums", "known_error": "In our test of r²SCAN on 24 metals, mostly elements, the mean coefficient near 300 K was typically 10% from the measured one, and nine in ten were within 27%."}, "notes": ["The phonons are frozen waves at 3 special wavevectors, in supercells of up to 16 atoms, with the crystal pulled and pushed by up to 0.8%.", "The modes and the stiffness are kept as at 0 K, so above 300 K a real crystal's coefficient usually rises further than these do.", "The full quasi-harmonic approximation, which lets the crystal soften as it swells, is no surer than the first order. Here the full approximation takes each frequency as a straight line in the strain. In our test on seven cubic crystals, a fifth to a third of its rise over the first-order value came from that simplification.", "In our test, a finer set of wavevectors typically moved the Grüneisen parameter of a group of modes by under 0.1, but by up to 0.4, and its mean frequency by up to 6%.", "The listed modes are at the volume of 0 K, and their Grüneisen parameters are for pressure from all sides. A single mode's is less sure than a group's, above all at a low frequency.", "Left out are defects, melting and other changes of phase, and any anharmonicity beyond the modes' shift with strain.", "The spins are held in their order of 0 K at every temperature, so the change of volume as that order is lost, as in Invar, is left out too, as is their heat capacity.", "In our test the first-order coefficient in plain r²SCAN was 15% too low for Ti, and 11% for Cu.", "In our test of r²SCAN on magnetic metals, the mean coefficient was 1% too high for Fe, 18% too high for Co, 19% too low for Ni (against values from memory), and 2.4 times the measured one for Cr, which is near its Néel point.", "A mean coefficient is over the directions, and at one temperature unless a range is named. The bulk moduli are Reuss's bound. Those at 0 and 300 K are the static lattice's at those temperatures' volumes, so they have only the softening that comes from swelling. The modes are grouped by frequency, and their Grüneisen parameters are weighted by heat capacity. Those, the thermal pressures and any compliances are at the volume of 0 K with zero-point motion, and the mean coefficient is the thermal pressure over three times the modulus there.", "Wavevectors q are in the reciprocal axes of the conventional cell.", "The remaining notes are on the crystal's structure and ground state.", "r²SCAN puts the magnetic metals Cr, Fe and Co too low in energy beside many of their compounds, so one that has been made can seem unstable, most of all where that element is among its competing phases.", "r²SCAN can give a metal moments that are too large, or that the real one lacks, and can choose the wrong order."], "caution": "The crystal's structure or ground state is in some doubt; see the notes after the results.", "values": {"mean_linear_expansion_at_300_K_1e-6_per_K": 10.3, "mean_linear_expansion_by_temperature_1e-6_per_K": {"100 K": 5.0, "200 K": 9.0, "300 K": 10.3, "400 K": 10.9, "500 K": 11.2, "700 K": 11.5, "1000 K": 11.9, "1300 K": 12.2}, "mean_linear_expansion_from_300_to_1000_K_1e-6_per_K": 11.4, "fully_quasi_harmonic_expansion_at_300_K_1e-6_per_K": 10.9, "electrons_part_of_expansion_1e-6_per_K": 0.2, "mean_gruneisen_parameter_at_300_K": 1.8, "mean_frequency_by_third_of_the_modes_cm-1": {"lowest": 167, "middle": 232, "highest": 292}, "gruneisen_parameter_by_third_of_the_modes": {"lowest": 1.7, "middle": 1.8, "highest": 1.9}, "part_of_mean_expansion_by_third_of_the_modes_1e-6_per_K": {"lowest": 3.3, "middle": 3.3, "highest": 3.4}, "thermal_pressure_at_300_K_MPa_per_K": 5.9, "zero_point_swelling_percent_of_volume": 0.56, "volume_at_300_K_Å3_per_atom": 11.56, "density_at_300_K_g_per_cm3": 8.13, "static_bulk_modulus_GPa": 195, "bulk_modulus_at_0_K_GPa": 191, "bulk_modulus_at_300_K_GPa": 186, "heat_capacity_at_constant_pressure_at_300_K_J_per_K_mol_atoms": 23.1, "specific_heat_at_300_K_J_per_g_K": 0.408, "electrons_part_of_heat_capacity_J_per_K_mol_atoms": 0.3, "calculated_wavevectors": [{"at": "q = (1/2, 0, 0)", "percent_of_zone": 25.0, "modes_as_cm-1_and_gruneisen_parameter": [[111, 2.1], [111, 2.1], [164, 2.0], [206, 1.54], [206, 1.54], [234, 1.91], [236, 1.88], [262, 1.75], [262, 1.75], [297, 2.02], [297, 2.02], [306, 1.8]]}, {"at": "q = (1/2, 1/2, 0)", "percent_of_zone": 50.0, "modes_as_cm-1_and_gruneisen_parameter": [[121, 1.5], [149, 1.9], [194, 1.36], [195, 1.47], [235, 1.97], [236, 1.88], [236, 1.9], [254, 1.65], [257, 1.78], [291, 1.93], [293, 1.96], [309, 1.9]]}, {"at": "W", "percent_of_zone": 25.0, "modes_as_cm-1_and_gruneisen_parameter": [[193, 1.56], [193, 1.56], [194, 1.61], [195, 1.64], [197, 1.97], [214, 1.54], [214, 1.54], [219, 1.54], [293, 2.13], [300, 1.97], [300, 1.97], [312, 1.94]]}]}, "structure": {"cell": {"a": 5.676}, "sites": [["Fe", "4a", 0, 0, 0], ["Fe", "8c", 0.25, 0.25, 0.25], ["Co", "4b", 0.5, 0.5, 0.5]], "relaxed_in": "r²SCAN", "starting_structure": "an ordered model of a disordered alloy, made by putting other elements into a structure from the Materials Project or the Crystallography Open Database and relaxing it with the learned potential PET-OMat"}, "ground_state": {"method": "r²SCAN", "program": "dft", "energy_above_hull_meV_per_atom": 17, "magnetic_order": "ferromagnetic"}, "notes_on_the_results": {"notes": ["The wavevectors were chosen by the learned potential PET-OMat, which gives 10.9 × 10⁻⁶/K for the mean coefficient, on a structure that the potential relaxed and DFT didn't. In our tests such a set typically missed a denser one's mean coefficient by 1%, and one time in ten by 4%.", "No mode at these wavevectors has a negative Grüneisen parameter.", "In DFT the crystal has no imaginary mode at the wavevectors that were calculated for these numbers, near the volume that zero-point motion gives it. The electrons are smeared by 0.25 eV, which can hide an instability that comes from states near the Fermi level. The crystal is stable throughout the zone in the learned potential PET-OMat, on a structure that the potential relaxed and DFT didn't.", "A separate calculation of its harmonic spectrum, by frozen waves, found no imaginary mode at its own wavevectors.", "The remaining notes are on the crystal's structure and ground state.", "Another structure of this formula, one from the Materials Project in space group P4/mmm, lies 11 meV per atom below the crystal."]}, "run_times": {"this_property": ["The learned potential PET-OMat, relaxation, and quasi-harmonic phonons in supercells (4-atom unit cell): 35 s on 4 vCPUs (AMD EPYC).", "r²SCAN single point, 6 runs (4 atoms, 14×14×14 k-mesh, spin-polarised): 9 to 13 s each on 4 vCPUs (AMD EPYC), summing to 65 s.", "r²SCAN single point, 10 runs (16 atoms, spin-polarised): from 34 s (128 k-points) to 60 s (160 k-points) on 16 vCPUs (AMD EPYC), summing to 7.2 min.", "Together these used 2.0 vCPU-hours."]}}